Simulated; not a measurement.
{"formula": "KAg11V4O16", "space_group": "Pbca", "property": "relaxed structure and ground state", "method": {"name": "revPBE", "program": "dft", "in_general": "The crystal is relaxed with density functional theory in a plane-wave PAW code, using revPBE, a GGA functional, with spin. DFT starts from a learned potential's guess (PET-MAD or PET-OMat) where that lies near the starting structure, and from the starting structure too where the guess goes far. A few collinear magnetic orders are tried wherever a moment survives, and the relaxation keeps the starting symmetry unless such an order lowers it. All this is at 0 K, for perfectly ordered crystals, without zero-point energy, spin–orbit coupling, a Hubbard U or long-range dispersion forces."}, "structure": {"cell": {"a": 10.502, "b": 18.124, "c": 10.919}, "sites": [["K", "4a", 0, 0, 0], ["Ag", "4b", 0, 0, 0.5], ["Ag", "8c", 0.028, 0.1366, 0.2676], ["Ag", "8c", 0.0364, 0.6338, 0.7976], ["Ag", "8c", 0.2256, 0.6225, 0.9899], ["Ag", "8c", 0.2159, 0.1175, 0.476], ["Ag", "8c", 0.2531, 0.2478, 0.7618], ["V", "8c", 0.0011, 0.2425, 0.972], ["V", "8c", 0.2469, 0.0004, 0.7304], ["O", "8c", 0.0824, 0.6815, 0.4438], ["O", "8c", 0.091, 0.0006, 0.6742], ["O", "8c", 0.0782, 0.1955, 0.5721], ["O", "8c", 0.1149, 0.1946, 0.886], ["O", "8c", 0.1041, 0.7078, 0.1286], ["O", "8c", 0.1714, 0.0753, 0.1693], ["O", "8c", 0.1738, 0.5791, 0.6819], ["O", "8c", 0.2391, -0.0032, 0.8888]], "relaxed_in": "revPBE", "starting_structure": "a measured one from the Crystallography Open Database", "before_relaxation": {"space_group": "Pbca", "cell": {"a": 10.545, "b": 16.533, "c": 10.629}, "sites": [["K", "4a", 0, 0, 0], ["Ag", "4b", 0, 0, 0.5], ["Ag", "8c", 0.0185, 0.133, 0.2771], ["Ag", "8c", 0.0263, 0.632, 0.7862], ["Ag", "8c", 0.2149, 0.6259, 0.9903], ["Ag", "8c", 0.2156, 0.1233, 0.4781], ["Ag", "8c", 0.2449, 0.2462, 0.7547], ["V", "8c", 0.0012, 0.2316, 0.9866], ["V", "8c", 0.2405, 0.001, 0.7363], ["O", "8c", 0.0813, 0.6674, 0.421], ["O", "8c", 0.0836, 0.0002, 0.6836], ["O", "8c", 0.0892, 0.2055, 0.5844], ["O", "8c", 0.104, 0.1804, 0.8909], ["O", "8c", 0.104, 0.7136, 0.1089], ["O", "8c", 0.185, 0.0844, 0.1836], ["O", "8c", 0.1846, 0.5846, 0.6779], ["O", "8c", 0.2436, 0.0029, 0.8977]]}}, "values": {"volume_Å3_per_atom": 16.24, "density_g_per_cm3": 5.39, "formation_energy_eV_per_atom": -1.127, "band_gap_eV": 1.2, "least_direct_gap_eV": 1.2, "magnetic_order": "none"}, "measured": ["The calculation began from the structure of COD 1509622 (Jansen and Kovalevskiy, Zeitschrift fuer Anorganische und Allgemeine Chemie, 2006, doi:10.1002/zaac.200500411)."], "notes_on_the_results": {"notes": ["Relaxed KAg₁₁V₄O₁₆: space group Pbca, 128 atoms in the primitive cell, 16.24 Å³ per atom, 5.39 g/cm³", "Neighbours: K has 8 O (6 at 2.79 to 3.06 and 2 at 3.46 Å) [2 more O at 3.68 Å]. Ag1 and Ag6 have 4 O (2 at 2.13 to 2.24 and 2 at 2.93 to 3.00 Å, the nearest two 175 to 180° apart) and 2 Ag at 3.05 to 3.16 Å [AgO₄, flat, with angles of 83 to 180°; more O from 3.27 Å]. Ag2 has 4 O (2 at 2.16 to 2.21 and 2 at 2.71 to 2.85 Å, the nearest two 174° apart), 2 Ag at 3.03 and 3.16 Å and 1 V at 3.14 Å [AgO₄, with angles of 88 to 174°]. Ag3 has 4 O (2 at 2.16 to 2.17 and 2 at 2.78 to 2.79 Å, the nearest two 172° apart) and 2 Ag at 2.90 and 3.05 Å [AgO₄, with angles of 87 to 172°]. Ag4 has 4 O at 2.40 to 2.56 Å and 1 Ag at 2.90 Å [AgO₄, with angles of 87 to 152°]. Ag5 has 4 O at 2.28 to 2.62 Å and 2 Ag at 3.03 and 3.12 Å [AgO₄, with angles of 82 to 150°]. V1 and V2 have 4 O at 1.68 to 1.80 Å [VO₄ tetrahedron]. O1 has 1 V at 1.68 Å, 3 Ag (1 at 2.44, 1 at 2.71 and 1 at 2.93 Å) and 1 K at 3.46 Å. O2 has 1 V at 1.75 Å and 3 Ag (1 at 2.13, 1 at 2.78 and 1 at 2.85 Å). O3 and O4 have 1 V at 1.75 to 1.76 Å and 3 Ag (2 at 2.17 to 2.41 and 1 at 2.79 to 2.93 Å). O5 has 1 V at 1.80 Å and 3 Ag (1 at 2.21, 1 at 2.24 and 1 at 2.51 Å). O6 has 1 V at 1.75 Å, 2 Ag at 2.16 and 2.40 Å and 1 K at 2.92 Å. O7 has 1 V at 1.74 Å, 2 Ag at 2.16 and 2.62 Å and 1 K at 3.06 Å. O8 has 1 V at 1.73 Å, 3 Ag (1 at 2.33, 1 at 2.56 and 1 at 3.00 Å) and 1 K at 2.79 Å. The shortest K–Ag distance is 3.64 Å and K–V 3.66 Å.", "DFT ends in this structure both from the starting structure and from a learned potential's guess.", "Formation energy: −1.127 eV per atom, from bcc K (space group Im-3m), fcc Ag (space group Fm-3m), bcc V (space group Im-3m) and O₂ molecules.", "Magnetism: no moments. No lower state came from starting with parallel or opposed spins.", "Band gap (revPBE): 1.20 eV, direct, at Γ. The conduction bands are as low at the zone-boundary point k = (0, 0.5, 0), to within 0.01 eV. Here k is in the reciprocal axes of the conventional cell."]}, "run_times": {"this_calculation": ["The learned potential PET-OMat, first guess at the structure, which DFT may not use (128 atoms): 26 s on 4 vCPUs (AMD EPYC).", "revPBE single point, 5 runs (128 atoms): from 20 s (4 k-points, light settings) to 2.1 min (18 k-points) on 16 vCPUs, summing to 7.4 min.", "revPBE relaxation, 3 runs (128 atoms): from 2.0 min (8 k-points, 2 steps) to 6.0 min (8 k-points, 7 steps) on 16 vCPUs, summing to 11 min.", "revPBE single point with band energies, 2 runs (128 atoms, 8 k-points): 1.8 min (bands at 9 k-points) and 3.2 min (bands at 33 k-points) on 16 vCPUs (AMD EPYC).", "Together these used 6.3 vCPU-hours."]}}